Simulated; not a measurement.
{"formula": "FeP2O7", "space_group": "C2/m", "property": "band gap", "method": {"name": "HSE06, without phonons or spin–orbit coupling", "program": "dft", "known_error": "In our tests on 44 magnetic insulators of 3d metals, HSE06 missed the measured gap, mostly an edge of absorption, by 0.7 eV on average, and was usually too wide."}, "notes": ["Whether the gap is direct is judged in the zone of the magnetic cell, which is twice as large as the crystal's primitive cell and folds its bands.", "The remaining notes are on the crystal's structure and ground state.", "r²SCAN+U can choose the wrong magnetic order, or give one to a crystal that really has none."], "caution": "The crystal's structure or ground state is in some doubt; see the notes after the results.", "values": {"band_gap_eV": 2.02, "gap_type": "indirect, but nearly direct", "least_direct_gap_eV": 2.05, "sizes_of_the_largest_moments_within_atomic_spheres_μB": {"Fe": 4.03, "O": 0.57}}, "structure": {"cell": {"a": 10.01, "b": 8.325, "c": 6.932, "beta": 119.51}, "sites": [["Fe", "4g", 0, 0.195, 0], ["P", "4i", 0.1838, 0, 0.4497], ["P", "4i", 0.2639, 0, 0.9267], ["O", "4i", 0.1397, 0, 0.9964], ["O", "4i", 0.1625, 0, 0.6613], ["O", "4i", 0.3575, 0, 0.5247], ["O", "8j", 0.1146, 0.1547, 0.3267], ["O", "8j", 0.1415, 0.3492, 0.0011]], "relaxed_in": "r²SCAN+U (U = 2.5 eV on Fe)", "starting_structure": "a calculated one from the Alexandria database"}, "ground_state": {"method": "r²SCAN+U", "program": "dft", "energy_above_hull_meV_per_atom": 127, "band_gap_eV": 0.72, "magnetic_order": "antiferromagnetic"}, "notes_on_the_results": {"notes": ["The remaining notes are on the crystal's structure and ground state.", "Another structure of this formula, one from the Materials Project in space group P2_1/c, lies 30 meV per atom below the crystal."]}, "run_times": {"this_property": ["HSE06 single point with band energies (40 atoms, 16 k-points, bands at 3 k-points, spin-polarised): 76 s on 16 vCPUs (AMD EPYC)."]}}